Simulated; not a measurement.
{"material": "amorphous La₀.₅Tb₀.₅O₁.₀₉N₀.₂₇ on Si", "family": "amorphous insulators on silicon, germanium and other cubic channels", "design": {"channel": "Si", "host": "Tb", "guest": "La", "share": 0.5, "nitrogen": 0.2}, "what": "one periodic stack of amorphous La₀.₅Tb₀.₅O₁.₀₉N₀.₂₇ and Si(001), with two interfaces", "formula": "La23Tb23N16O61Si88", "method": "A stack is periodic, with two abrupt interfaces on Si(001), and has no native oxide, interlayer, hydrogen or fixed charge. The insulator has just enough extra anions to take the electrons of the faces' cut bonds. The insulator was melted and quenched between the faces by the learned potential PET-MAD, with every mass set to 25 u, under restraints that keep the channel whole, its back bonds free of anions, the anions apart and the film unpolarised. Then r²SCAN relaxed it for up to about eight steps at one k-point, with the channel's inner planes held, and lined up the two sides by the potentials at their atoms. The insulator's edges are medians over 6 cells of the glass alone, which PET-MAD quenched and r²SCAN relaxed. They are from PBE0 with 1/ε∞ of exact exchange, in one snapshot of PET-MAD's zero-point and 300 K vibrations. The channel's edges are HSE06's at r²SCAN's lattice, with the valence edge raised as spin–orbit coupling raises r²SCAN's. The code is our DFT code, but for the channel's lattice and spin–orbit shift and the glass's ε∞, which are VASP's.", "check_against_measurements": {"summary": "This method failed its check, against internal photoemission from one group on 12 channels and photoemission from seven groups on silicon. Between channels, a change in the insulator's conduction edge over the channel's valence edge was 0.68 eV off (root mean square), where 0.5 was allowed and predicting no change gives 0.70. A change of insulator was 0.69 eV off for electrons, against 0.64, and 0.87 for holes, against 0.92. Without silica, both were about twice as far off as predicting no change. Against internal photoemission, the conduction edges of insulators other than silica lay 0.5 eV too low on silicon, on average, and 0.5 eV too high on germanium. Barriers for holes were 0.7 eV too high on average, and Al₂O₃'s and HfO₂'s on silicon 0.9 to 2.3 eV too high. Nine of the alloy channels weren't compared, SiGe among them. The channel's gap, which the barrier for electrons subtracts, is unchecked, as are the density, the permittivity and the bonds.", "properties": {}}, "known_limit": "Where our DFT code holds a lanthanide's 4f shell in the core, it uses pslibrary's PAW files with an added f projector. That projector was set by agreement with VASP, so a repeat in VASP isn't wholly independent.", "caveats": ["The potential feels no long-range field, and it sets where the ions near the interface end up, and so the interface's dipole. Melting eight pairs again in r²SCAN moved their mean barriers by up to 0.7 eV, and the standard errors leave that out.", "A stack has a gap if r²SCAN gives it over 0.3 eV at its one k-point. The others are averaged in, and the mean is unsound if they are the majority.", "The learned potential treated Tb as Y. DFT has Tb with its 4f shell in the core, so the edges leave out any 4f levels.", "By our own rule, a cell is partly crystallised if its cations' strongest Bragg peak is over half a perfect crystal's. Glassy ones have 0.15 to 0.4 of it, and some lie between.", "The hybrid's gaps of these glasses can miss those of real films by about 2 eV either way. Silica's is 9.9 eV against a measured 8.9 (Afanas'ev and Stesmans, 2000)."], "against_photoemission": "This very pair wasn't compared. In the check's AlLaO₃ on Si, the insulator's conduction edge over the channel's valence edge is within 0.1 eV of one group's measured value, and the barrier for holes is 0.36 eV above what follows from that group's gap of the insulator. In the check's LaLuO₃ on Si, the insulator's conduction edge over the channel's valence edge is 0.12 eV below one group's measured value, and the barrier for holes is 0.21 eV above what follows from that group's gap of the insulator. In the check's LaScO₃ on Si, the insulator's conduction edge over the channel's valence edge is 0.18 eV below one group's measured value, and the barrier for holes is within 0.1 eV of what follows from that group's gap of the insulator. Nitrogen moves the valence edge, and this design may miss by another amount.", "this_stack": {"electron_barrier_ev": 1.509, "hole_barrier_ev": 0.791, "r2scan_gap_at_one_k_point_ev": 0.081}, "mean_of_all_stacks": {"electron_barrier_ev": 1.072, "hole_barrier_ev": 1.227, "percent_with_a_gap": 80.0}, "partly_crystallised": false, "strongest_bragg_peak_of_the_cations": 0.349, "mean_atom_of_the_channel_faces": {"bonds_to_insulator_anions": 1.875, "bonds_to_insulator_cations": 0.0, "bonds_along_the_face": 0.125, "share_with_under_four_bonds": 0.0}, "largest_force_left_ev_angstrom": 0.118, "quench_ps": 14.1, "structure_from_learned_potential": {"lattice_angstrom": [[10.88, 0.0, 0.0], [0.0, 10.88, 0.0], [0.0, 0.0, 33.509]], "sites_fractional": [["Si", 0.012, 0.0214, 0.4018], ["Si", 0.2317, 0.2289, 0.4063], ["Si", 0.0228, 0.5171, 0.4092], ["Si", 0.219, 0.7336, 0.4013], ["Si", 0.5516, 0.0326, 0.4026], ["Si", 0.6963, 0.2057, 0.405], ["Si", 0.5115, 0.5245, 0.4062], ["Si", 0.7148, 0.7259, 0.4092], ["Si", 0.1272, 0.3767, 0.366], ["Si", 0.38, 0.1211, 0.3682], ["Si", 0.1134, 0.8741, 0.3616], ["Si", 0.3721, 0.628, 0.3639], ["Si", 0.6218, 0.3772, 0.3671], ["Si", 0.8641, 0.1298, 0.3652], ["Si", 0.6315, 0.8738, 0.3631], ["Si", 0.8692, 0.6203, 0.3695], ["Si", 0.9979, 0.2526, 0.3256], ["Si", 0.2521, 0.999, 0.3254], ["Si", 0.9888, 0.7439, 0.3247], ["Si", 0.2503, 0.499, 0.3244], ["Si", 0.4976, 0.2514, 0.3259], ["Si", 0.7531, 0.9992, 0.3232], ["Si", 0.4989, 0.7525, 0.3242], ["Si", 0.7515, 0.496, 0.3259], ["Si", 0.125, 0.125, 0.2841], ["Si", 0.375, 0.375, 0.2841], ["Si", 0.125, 0.625, 0.2841], ["Si", 0.375, 0.875, 0.2841], ["Si", 0.625, 0.125, 0.2841], ["Si", 0.875, 0.375, 0.2841], ["Si", 0.625, 0.625, 0.2841], ["Si", 0.875, 0.875, 0.2841], ["Si", 0.0, 0.0, 0.2435], ["Si", 0.25, 0.25, 0.2435], ["Si", 0.0, 0.5, 0.2435], ["Si", 0.25, 0.75, 0.2435], ["Si", 0.5, 0.0, 0.2435], ["Si", 0.75, 0.25, 0.2435], ["Si", 0.5, 0.5, 0.2435], ["Si", 0.75, 0.75, 0.2435], ["Si", 0.125, 0.375, 0.2029], ["Si", 0.375, 0.125, 0.2029], ["Si", 0.125, 0.875, 0.2029], ["Si", 0.375, 0.625, 0.2029], ["Si", 0.625, 0.375, 0.2029], ["Si", 0.875, 0.125, 0.2029], ["Si", 0.625, 0.875, 0.2029], ["Si", 0.875, 0.625, 0.2029], ["Si", 0.0, 0.25, 0.1623], ["Si", 0.25, 0.0, 0.1623], ["Si", 0.0, 0.75, 0.1623], ["Si", 0.25, 0.5, 0.1623], ["Si", 0.5, 0.25, 0.1623], ["Si", 0.75, 0.0, 0.1623], ["Si", 0.5, 0.75, 0.1623], ["Si", 0.75, 0.5, 0.1623], ["Si", 0.125, 0.125, 0.1218], ["Si", 0.375, 0.375, 0.1218], ["Si", 0.125, 0.625, 0.1218], ["Si", 0.375, 0.875, 0.1218], ["Si", 0.625, 0.125, 0.1218], ["Si", 0.875, 0.375, 0.1218], ["Si", 0.625, 0.625, 0.1218], ["Si", 0.875, 0.875, 0.1218], ["Si", 0.0037, 0.9926, 0.0791], ["Si", 0.2492, 0.2556, 0.0808], ["Si", 0.9984, 0.5013, 0.0793], ["Si", 0.254, 0.7464, 0.079], ["Si", 0.4967, 0.002, 0.0809], ["Si", 0.7519, 0.2509, 0.0811], ["Si", 0.4983, 0.4995, 0.0807], ["Si", 0.7553, 0.7482, 0.0783], ["Si", 0.126, 0.3801, 0.0384], ["Si", 0.3744, 0.1312, 0.0406], ["Si", 0.1347, 0.869, 0.0361], ["Si", 0.3692, 0.6107, 0.0366], ["Si", 0.6264, 0.3776, 0.0409], ["Si", 0.8781, 0.126, 0.0406], ["Si", 0.62, 0.8764, 0.0395], ["Si", 0.8873, 0.6259, 0.0339], ["Si", 0.0303, 0.2253, 0.001], ["Si", 0.2393, 0.0235, 0.9985], ["Si", 0.0473, 0.7363, 0.9865], ["Si", 0.2228, 0.5125, 0.9901], ["Si", 0.5137, 0.2426, 0.0003], ["Si", 0.722, 0.037, 0.0015], ["Si", 0.5143, 0.7211, 0.0], ["Si", 0.7355, 0.5051, 0.9962], ["O", 0.6205, 0.1389, 0.9861], ["O", 0.8565, 0.7113, 0.6411], ["O", 0.8133, 0.8985, 0.5457], ["Tb", 0.1716, 0.6058, 0.5058], ["La", 0.6132, 0.198, 0.9084], ["Tb", 0.5588, 0.2778, 0.7306], ["O", 0.9182, 0.0933, 0.7007], ["O", 0.429, 0.3219, 0.7818], ["La", 0.26, 0.2178, 0.925], ["O", 0.3669, 0.6346, 0.5016], ["N", 0.7498, 0.4557, 0.949], ["O", 0.1492, 0.5356, 0.6413], ["La", 0.6826, 0.2696, 0.521], ["La", 0.5446, 0.8636, 0.737], ["N", 0.2753, 0.2304, 0.5989], ["O", 0.152, 0.7155, 0.8565], ["O", 0.724, 0.2119, 0.4523], ["Tb", 0.0632, 0.5595, 0.8168], ["Tb", 0.0946, 0.245, 0.8252], ["N", 0.9689, 0.8098, 0.95], ["O", 0.5477, 0.0747, 0.7438], ["Tb", 0.4169, 0.8961, 0.9142], ["O", 0.9753, 0.2763, 0.9588], ["N", 0.148, 0.6318, 0.9674], ["La", 0.2249, 0.8938, 0.6444], ["O", 0.6811, 0.0949, 0.8184], ["O", 0.9418, 0.3896, 0.8129], ["La", 0.5947, 0.5693, 0.9104], ["La", 0.7086, 0.6342, 0.5058], ["La", 0.1219, 0.9424, 0.8375], ["O", 0.0118, 0.5305, 0.8866], ["O", 0.9735, 0.9751, 0.446], ["O", 0.7403, 0.732, 0.9037], ["Tb", 0.7763, 0.7874, 0.9657], ["N", 0.594, 0.6417, 0.4277], ["O", 0.4343, 0.4366, 0.4345], ["La", 0.0523, 0.2686, 0.4863], ["Tb", 0.3367, 0.0884, 0.5506], ["La", 0.7136, 0.8996, 0.8486], ["N", 0.1281, 0.1192, 0.9808], ["O", 0.227, 0.1063, 0.7987], ["N", 0.4883, 0.2013, 0.5235], ["La", 0.1191, 0.371, 0.5933], ["Tb", 0.8916, 0.9058, 0.669], ["La", 0.8084, 0.2316, 0.6591], ["N", 0.0386, 0.9119, 0.6126], ["O", 0.4189, 0.2135, 0.8712], ["N", 0.1565, 0.41, 0.5239], ["O", 0.1201, 0.1238, 0.4124], ["Tb", 0.7867, 0.0767, 0.7564], ["N", 0.7489, 0.2863, 0.7519], ["N", 0.7666, 0.8762, 0.7292], ["O", 0.0727, 0.8774, 0.7718], ["Tb", 0.4211, 0.3961, 0.8424], ["Tb", 0.2792, 0.4169, 0.7496], ["O", 0.4848, 0.753, 0.9532], ["O", 0.2742, 0.5999, 0.7811], ["La", 0.9856, 0.7423, 0.5758], ["O", 0.7749, 0.0162, 0.6251], ["O", 0.6092, 0.4563, 0.5099], ["O", 0.6023, 0.2536, 0.6642], ["O", 0.1289, 0.6248, 0.4214], ["Tb", 0.3911, 0.7503, 0.5593], ["Tb", 0.9017, 0.3869, 0.914], ["O", 0.2563, 0.0564, 0.685], ["La", 0.3915, 0.3835, 0.4985], ["Tb", 0.9106, 0.7622, 0.7625], ["Tb", 0.9472, 0.7237, 0.887], ["La", 0.1131, 0.0802, 0.738], ["O", 0.2096, 0.4135, 0.8453], ["O", 0.3386, 0.9084, 0.8553], ["O", 0.9232, 0.2653, 0.5997], ["O", 0.5745, 0.7948, 0.5223], ["O", 0.9816, 0.4534, 0.45], ["O", 0.5709, 0.9907, 0.8914], ["Tb", 0.2061, 0.7503, 0.7404], ["Tb", 0.9311, 0.3894, 0.7442], ["O", 0.3469, 0.8624, 0.769], ["Tb", 0.0016, 0.6038, 0.6776], ["O", 0.8154, 0.5937, 0.5643], ["O", 0.063, 0.8052, 0.6919], ["O", 0.048, 0.7675, 0.5085], ["O", 0.2081, 0.6776, 0.5693], ["La", 0.3599, 0.5666, 0.6511], ["O", 0.3287, 0.9006, 0.513], ["N", 0.1138, 0.1339, 0.8813], ["O", 0.329, 0.7385, 0.687], ["O", 0.4111, 0.9404, 0.5938], ["O", 0.9536, 0.1246, 0.7914], ["O", 0.6232, 0.3866, 0.862], ["O", 0.2649, 0.8171, 0.4386], ["O", 0.3171, 0.0019, 0.9561], ["La", 0.9485, 0.0672, 0.574], ["O", 0.2613, 0.4309, 0.9502], ["O", 0.7771, 0.7825, 0.4495], ["O", 0.6353, 0.6286, 0.9881], ["N", 0.412, 0.5891, 0.8723], ["O", 0.7654, 0.9862, 0.9577], ["O", 0.8985, 0.6966, 0.8227], ["La", 0.3848, 0.204, 0.6551], ["O", 0.2505, 0.2698, 0.452], ["Tb", 0.7655, 0.2834, 0.823], ["La", 0.4325, 0.0698, 0.8131], ["La", 0.6363, 0.8869, 0.5907], ["Tb", 0.2167, 0.565, 0.8997], ["O", 0.5516, 0.9711, 0.4472], ["La", 0.7192, 0.5636, 0.6225], ["Tb", 0.1445, 0.9219, 0.4861], ["O", 0.8784, 0.4404, 0.6779], ["O", 0.5646, 0.8148, 0.8058], ["O", 0.9252, 0.9216, 0.8702], ["O", 0.8693, 0.1477, 0.5138], ["O", 0.8227, 0.2214, 0.8864], ["O", 0.4707, 0.2837, 0.9558], ["La", 0.7763, 0.9769, 0.4812], ["La", 0.9626, 0.0568, 0.9245], ["N", 0.02, 0.5875, 0.7457], ["Tb", 0.3773, 0.7319, 0.8233], ["Tb", 0.4493, 0.8046, 0.4694], ["O", 0.1361, 0.0882, 0.5226], ["N", 0.3837, 0.3981, 0.6937], ["O", 0.1157, 0.3015, 0.7491], ["N", 0.545, 0.6779, 0.6074]]}, "structure_after_r2scan": {"lattice_angstrom": [[10.88, 0.0, 0.0], [0.0, 10.88, 0.0], [0.0, 0.0, 33.509]], "sites_fractional": [["Si", 0.0115, 0.0222, 0.4034], ["Si", 0.2326, 0.2272, 0.4082], ["Si", 0.0212, 0.5168, 0.4105], ["Si", 0.2167, 0.7335, 0.4026], ["Si", 0.551, 0.0337, 0.4035], ["Si", 0.6953, 0.2049, 0.4061], ["Si", 0.5132, 0.5233, 0.4081], ["Si", 0.717, 0.7266, 0.4104], ["Si", 0.1274, 0.3759, 0.3672], ["Si", 0.3798, 0.1214, 0.3685], ["Si", 0.1127, 0.8748, 0.3623], ["Si", 0.3712, 0.6283, 0.3649], ["Si", 0.6224, 0.3755, 0.3671], ["Si", 0.8645, 0.1311, 0.3656], ["Si", 0.6306, 0.8743, 0.3637], ["Si", 0.8703, 0.6213, 0.3697], ["Si", 0.9987, 0.2532, 0.3263], ["Si", 0.2517, 0.9991, 0.3261], ["Si", 0.9898, 0.7443, 0.3249], ["Si", 0.2501, 0.4986, 0.3251], ["Si", 0.4977, 0.251, 0.3259], ["Si", 0.7532, 0.999, 0.3237], ["Si", 0.4988, 0.7516, 0.3252], ["Si", 0.7509, 0.497, 0.3267], ["Si", 0.125, 0.125, 0.2841], ["Si", 0.375, 0.375, 0.2841], ["Si", 0.125, 0.625, 0.2841], ["Si", 0.375, 0.875, 0.2841], ["Si", 0.625, 0.125, 0.2841], ["Si", 0.875, 0.375, 0.2841], ["Si", 0.625, 0.625, 0.2841], ["Si", 0.875, 0.875, 0.2841], ["Si", 0.0, 0.0, 0.2435], ["Si", 0.25, 0.25, 0.2435], ["Si", 0.0, 0.5, 0.2435], ["Si", 0.25, 0.75, 0.2435], ["Si", 0.5, 0.0, 0.2435], ["Si", 0.75, 0.25, 0.2435], ["Si", 0.5, 0.5, 0.2435], ["Si", 0.75, 0.75, 0.2435], ["Si", 0.125, 0.375, 0.2029], ["Si", 0.375, 0.125, 0.2029], ["Si", 0.125, 0.875, 0.2029], ["Si", 0.375, 0.625, 0.2029], ["Si", 0.625, 0.375, 0.2029], ["Si", 0.875, 0.125, 0.2029], ["Si", 0.625, 0.875, 0.2029], ["Si", 0.875, 0.625, 0.2029], ["Si", 0.0, 0.25, 0.1623], ["Si", 0.25, 0.0, 0.1623], ["Si", 0.0, 0.75, 0.1623], ["Si", 0.25, 0.5, 0.1623], ["Si", 0.5, 0.25, 0.1623], ["Si", 0.75, 0.0, 0.1623], ["Si", 0.5, 0.75, 0.1623], ["Si", 0.75, 0.5, 0.1623], ["Si", 0.125, 0.125, 0.1218], ["Si", 0.375, 0.375, 0.1218], ["Si", 0.125, 0.625, 0.1218], ["Si", 0.375, 0.875, 0.1218], ["Si", 0.625, 0.125, 0.1218], ["Si", 0.875, 0.375, 0.1218], ["Si", 0.625, 0.625, 0.1218], ["Si", 0.875, 0.875, 0.1218], ["Si", 0.0032, 0.9941, 0.0796], ["Si", 0.2495, 0.2543, 0.0819], ["Si", 0.9986, 0.5016, 0.0809], ["Si", 0.2516, 0.748, 0.08], ["Si", 0.4965, 0.0029, 0.0819], ["Si", 0.7514, 0.2504, 0.0819], ["Si", 0.4979, 0.4999, 0.0817], ["Si", 0.7552, 0.7488, 0.0798], ["Si", 0.1262, 0.38, 0.0412], ["Si", 0.3735, 0.1304, 0.0418], ["Si", 0.1323, 0.8703, 0.0372], ["Si", 0.3664, 0.612, 0.039], ["Si", 0.6257, 0.3769, 0.0426], ["Si", 0.8791, 0.1287, 0.0413], ["Si", 0.6207, 0.8772, 0.0418], ["Si", 0.8871, 0.6278, 0.0369], ["Si", 0.0321, 0.2294, 0.0024], ["Si", 0.2389, 0.0238, 0.9997], ["Si", 0.0375, 0.7342, 0.9906], ["Si", 0.2213, 0.5132, 0.9939], ["Si", 0.5124, 0.2429, 0.0021], ["Si", 0.7219, 0.0362, 0.0041], ["Si", 0.5153, 0.7206, 0.0043], ["Si", 0.7379, 0.5083, 0.001], ["O", 0.6197, 0.1389, 0.9907], ["O", 0.8403, 0.7082, 0.6445], ["O", 0.8066, 0.8999, 0.5468], ["Tb", 0.1674, 0.603, 0.505], ["La", 0.6089, 0.1808, 0.9091], ["Tb", 0.5523, 0.2819, 0.7327], ["O", 0.9077, 0.097, 0.7043], ["O", 0.4157, 0.3262, 0.7829], ["La", 0.2575, 0.2223, 0.9247], ["O", 0.3639, 0.6336, 0.5018], ["N", 0.7567, 0.468, 0.9535], ["O", 0.1315, 0.5392, 0.6409], ["La", 0.6872, 0.2743, 0.5229], ["La", 0.5379, 0.8641, 0.7379], ["N", 0.2699, 0.2295, 0.6013], ["O", 0.1513, 0.7167, 0.8606], ["O", 0.7218, 0.211, 0.4535], ["Tb", 0.0565, 0.5627, 0.8189], ["Tb", 0.0937, 0.2434, 0.8282], ["N", 0.9586, 0.8075, 0.9545], ["O", 0.5468, 0.0776, 0.7468], ["Tb", 0.4105, 0.8844, 0.9161], ["O", 0.9824, 0.2851, 0.9604], ["N", 0.1408, 0.6301, 0.9733], ["La", 0.2286, 0.9023, 0.6443], ["O", 0.67, 0.0921, 0.8247], ["O", 0.9414, 0.3901, 0.8179], ["La", 0.5915, 0.5602, 0.9129], ["La", 0.7111, 0.6369, 0.5076], ["La", 0.1181, 0.9404, 0.8399], ["O", 0.0107, 0.531, 0.8893], ["O", 0.9706, 0.9769, 0.4474], ["O", 0.7363, 0.7275, 0.9032], ["Tb", 0.7615, 0.7867, 0.9644], ["N", 0.5977, 0.64, 0.4277], ["O", 0.4401, 0.4353, 0.4371], ["La", 0.0519, 0.2657, 0.4869], ["Tb", 0.3361, 0.0904, 0.5523], ["La", 0.7117, 0.891, 0.8491], ["N", 0.1289, 0.1217, 0.9841], ["O", 0.2195, 0.1022, 0.8008], ["N", 0.4956, 0.2059, 0.5296], ["La", 0.1124, 0.3689, 0.5933], ["Tb", 0.8815, 0.9031, 0.6705], ["La", 0.8035, 0.2282, 0.658], ["N", 0.0349, 0.9045, 0.6169], ["O", 0.419, 0.2065, 0.8724], ["N", 0.156, 0.4066, 0.5251], ["O", 0.1212, 0.1224, 0.4145], ["Tb", 0.7751, 0.079, 0.7585], ["N", 0.7354, 0.2922, 0.7589], ["N", 0.7563, 0.8774, 0.7338], ["O", 0.068, 0.8795, 0.775], ["Tb", 0.4213, 0.3923, 0.8442], ["Tb", 0.2674, 0.4206, 0.7495], ["O", 0.4909, 0.7503, 0.9573], ["O", 0.2629, 0.5981, 0.7849], ["La", 0.9906, 0.7318, 0.5794], ["O", 0.7688, 0.0168, 0.6266], ["O", 0.6062, 0.463, 0.5156], ["O", 0.5998, 0.2593, 0.6673], ["O", 0.1274, 0.6245, 0.4226], ["Tb", 0.3881, 0.7488, 0.5592], ["Tb", 0.8964, 0.3876, 0.9156], ["O", 0.2521, 0.0578, 0.6883], ["La", 0.3933, 0.3845, 0.5016], ["Tb", 0.909, 0.7627, 0.7618], ["Tb", 0.9471, 0.7231, 0.8904], ["La", 0.1067, 0.078, 0.7398], ["O", 0.215, 0.3992, 0.8576], ["O", 0.3348, 0.9079, 0.8566], ["O", 0.9182, 0.2601, 0.5994], ["O", 0.5723, 0.7954, 0.5225], ["O", 0.9801, 0.4575, 0.4521], ["O", 0.5708, 0.9729, 0.8961], ["Tb", 0.1993, 0.748, 0.7415], ["Tb", 0.925, 0.3808, 0.7471], ["O", 0.3398, 0.861, 0.7701], ["Tb", 0.9869, 0.5987, 0.6796], ["O", 0.8157, 0.5947, 0.5659], ["O", 0.0364, 0.7987, 0.7], ["O", 0.0476, 0.7691, 0.5123], ["O", 0.2082, 0.6679, 0.5701], ["La", 0.3453, 0.5704, 0.6489], ["O", 0.3287, 0.9007, 0.5139], ["N", 0.1117, 0.1305, 0.8845], ["O", 0.3152, 0.7391, 0.6872], ["O", 0.4038, 0.9409, 0.5955], ["O", 0.9364, 0.1329, 0.7969], ["O", 0.6228, 0.3827, 0.867], ["O", 0.2606, 0.8154, 0.4403], ["O", 0.3166, 0.9986, 0.958], ["La", 0.9477, 0.06, 0.5743], ["O", 0.265, 0.4331, 0.955], ["O", 0.7785, 0.7827, 0.4506], ["O", 0.6357, 0.6277, 0.996], ["N", 0.412, 0.591, 0.8753], ["O", 0.76, 0.9875, 0.9598], ["O", 0.9014, 0.7016, 0.824], ["La", 0.3803, 0.2113, 0.6566], ["O", 0.2554, 0.266, 0.4538], ["Tb", 0.7677, 0.2757, 0.827], ["La", 0.4282, 0.0636, 0.814], ["La", 0.634, 0.8883, 0.5904], ["Tb", 0.2155, 0.56, 0.9024], ["O", 0.5495, 0.9742, 0.4483], ["La", 0.7051, 0.5608, 0.6217], ["Tb", 0.1421, 0.9217, 0.4874], ["O", 0.8736, 0.4299, 0.6821], ["O", 0.5562, 0.8173, 0.8072], ["O", 0.9224, 0.9215, 0.8738], ["O", 0.8705, 0.1448, 0.5147], ["O", 0.8181, 0.2134, 0.8927], ["O", 0.4716, 0.2811, 0.9574], ["La", 0.7707, 0.9791, 0.4824], ["La", 0.9577, 0.0582, 0.9268], ["N", 0.0165, 0.5774, 0.7487], ["Tb", 0.3715, 0.7311, 0.825], ["Tb", 0.4479, 0.8033, 0.4695], ["O", 0.135, 0.0873, 0.5251], ["N", 0.3723, 0.4072, 0.6936], ["O", 0.1113, 0.295, 0.753], ["N", 0.5358, 0.677, 0.6092]]}, "definitions": "The barrier for holes is the channel's valence edge less the insulator's, and that for electrons is the insulator's conduction edge less the channel's. By our own rule, the glass's valence edge passes over one filled level for every 20 anions, which in oxides usually puts it 0.2 to 0.7 eV under the highest, and with nitrogen can put it further. Its conduction edge passes over up to as many empty levels that are spread over fewer than ten atoms.", "run_times": ["r²SCAN and HSE06 on the channel's crystal in our DFT code (8 atoms): 26 s on 16 vCPUs (Intel Xeon).", "melt, quench and vibrations of the glass with PET-MAD, 6 runs (95 atoms): 1,534 to 2,235 s each on 4 vCPUs (AMD EPYC).", "r²SCAN relaxation of the glass in our DFT code, 6 runs (95 atoms): 331 to 864 s each on 16 vCPUs (AMD EPYC, Intel Xeon).", "levels of the glass in our DFT code, once with HSE06 and twice with dielectric-dependent PBE0, 6 runs (95 atoms): 306 to 1,058 s each on 16 vCPUs (AMD EPYC, Intel Xeon).", "melt and quench of the insulator on the channel with PET-MAD, 10 runs (211 atoms): 550 to 1,166 s each on 16 vCPUs (AMD EPYC, Intel Xeon).", "r²SCAN relaxation of the stack in our DFT code, 10 runs (211 atoms): 179 to 381 s each on 16 vCPUs (AMD EPYC)."]}